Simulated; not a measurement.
{"formula": "SrIrPdGaSn", "space_group": "P4/nmm", "property": "Bader charges", "method": {"name": "r²SCAN, with Bader's analysis of the density", "program": "our DFT code", "known_error": "In our tests on over 100 crystals, our DFT code's and VASP's mean charges of an element differed by 0.01 e in the median, and by about 0.3 e at most, in perchlorates, where our DFT code's match a calculation with all the electrons."}, "notes": ["A Bader charge is not an oxidation state: in a salt it's usually smaller, and in an alloy it also counts how the atoms share the space.", "Our own script averages the atoms' charges, and gives any maximum of the density on a bond between two like atoms of a non-metal or metalloid to those atoms.", "Electrons between the atoms, as in an electride, count as an atom's unless the density has a maximum there.", "The values leave out spin–orbit coupling."], "structure": {"origin_choice": 2, "cell": {"a": 4.565, "c": 10.191}, "sites": [["Sr", "2c", 0.25, 0.25, 0.2585], ["Ir", "2c", 0.25, 0.25, 0.6055], ["Pd", "2a", 0.75, 0.25, 0], ["Ga", "2b", 0.75, 0.25, 0.5], ["Sn", "2c", 0.25, 0.25, 0.8634]], "relaxed_in": "r²SCAN", "starting_structure": "a calculated one from the Open Quantum Materials Database"}, "values": {"mean_charges_e": {"Sr": 1.43, "Ir": -1.4, "Pd": -0.74, "Ga": 0.44, "Sn": 0.26}, "mean_basin_volumes_Å3": {"Sr": 18.5, "Ir": 27.4, "Pd": 22.6, "Ga": 15.1, "Sn": 22.6}}, "ground_state": {"method": "r²SCAN", "program": "our DFT code", "energy_above_hull_meV_per_atom": 47, "magnetic_order": "none"}, "run_times": {"this_property": ["Our DFT code, r²SCAN single point with Bader charges (10 atoms, 432 k-points): 32 s on 4 vCPUs (AMD EPYC)."]}}